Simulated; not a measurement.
{"formula": "K5Na3Mo4O16", "space_group": "P1", "property": "point defect", "of": {"defect": "Ni on Mo's site", "site_is_one_of": [["Mo", "1a", 0.0089, 1.0139, 0.7227], ["Mo", "1a", 0.0715, 0.0484, 0.2226], ["Mo", "1a", 0.3383, 0.6676, 0.9411], ["Mo", "1a", 0.4262, 0.7346, 0.4535]]}, "method": {"name": "r²SCAN supercell at one k-point, searched from several starting structures in PBEsol, corrected for its size, and set against HSE06's band edges", "program": "VASP 6.6.1, with our DFT code for the band edges and the permittivity, and pydefect 0.10.1 for the correction", "known_error": "Twenty-nine levels of Ti to Cu, nearly all in tetrahedral semiconductors, were 0.2 eV from measured ones on average, but both in gaps of over 3.5 eV were 0.8 too high; formation energies were 0.5 eV off for Schottky and Frenkel pairs, nearly all in halides, and a like calculation of neutral oxygen vacancies was 0.8 eV off."}, "notes": ["Charges from +2 to −4 were calculated, in a supercell of 84 atoms whose images lie 10.2 Å apart. There, at one mean-value k-point, away from Γ, VASP relaxed 43 defect structures with PBEsol, and then, with r²SCAN, the best at each charge that the defect held. A relaxation stops, often at its first step in the second functional, once it is predicted to gain under 4 meV more in the first or 8 meV in the second, and that gain is counted. One that runs out of steps may have up to 50 meV left. The size correction (after Kumagai and Oba) uses a static permittivity of 6.0 to 8.2 by axis. Of the four sites that Mo has, only three were calculated.", "Only the nearest neighbours are listed, so longer bonds may be left out.", "The remaining notes are on the crystal's structure and ground state.", "In a wide-gap oxide of Ti, V, Nb, Ta, Mo or W, the gap in r²SCAN is typically 0 to 15% below the measured edge of absorption, by our tests."], "caution": "Some of these results are doubtful; see the notes after them.", "values": {"stable_charges": null, "transition_levels": null, "formation_energy_with_fermi_level_at_valence_band_top_eV": null, "formation_energy_with_fermi_level_in_mid_gap_eV": null}, "structure": {"cell": {"a": 5.924, "b": 5.942, "c": 15.027, "alpha": 90.99, "beta": 89.56, "gamma": 119.13}, "sites": [["K", "1a", 0, 0, 0], ["K", "1a", 0.092, 0.0808, 0.4989], ["K", "1a", 0.4081, 0.7124, 0.1714], ["K", "1a", 0.6388, 0.3052, 0.8316], ["K", "1a", 0.7844, 0.4251, 0.3357], ["Na", "1a", 0.3369, 0.6683, 0.6787], ["Na", "1a", 0.705, 0.3585, 0.082], ["Na", "1a", 0.725, 0.3771, 0.5894], ["Mo", "1a", 0.0089, 1.0139, 0.7227], ["Mo", "1a", 0.0715, 0.0484, 0.2226], ["Mo", "1a", 0.3383, 0.6676, 0.9411], ["Mo", "1a", 0.4262, 0.7346, 0.4535], ["O", "1a", 0.0015, 0.5327, 0.9578], ["O", "1a", 0.0516, 0.1085, 0.8353], ["O", "1a", 0.1559, 0.5929, 0.5263], ["O", "1a", 0.3021, 0.225, 0.6675], ["O", "1a", 0.3169, 0.6342, 0.3435], ["O", "1a", 0.4117, 0.202, 0.2104], ["O", "1a", 0.4311, 0.7103, 0.8283], ["O", "1a", 0.4519, 0.4808, 0.9964], ["O", "1a", 0.4876, 0.973, -0.0041], ["O", "1a", 0.5732, 0.0733, 0.4673], ["O", "1a", 0.6389, 0.6221, 0.4865], ["O", "1a", 0.7585, 0.0526, 0.6735], ["O", "1a", 0.9464, 0.6915, 0.7081], ["O", "1a", 0.9367, 0.7466, 0.1657], ["O", "1a", 0.9529, 0.2314, 0.1678], ["O", "1a", 0.9652, 0.994, 0.3335]], "relaxed_in": "r²SCAN", "starting_structure": "a calculated one from the Materials Project"}, "ground_state": {"method": "r²SCAN", "program": "our DFT code", "energy_above_hull_meV_per_atom": 6, "magnetic_order": "none"}, "notes_on_the_results": {"notes": ["The band edges are HSE06's, by our DFT code, 5.9 eV apart. Aligned by the mean electrostatic potential, HSE06's valence-band top lies 0.72 eV below r²SCAN's, and its conduction-band bottom 0.40 eV above r²SCAN's, whose gap is 4.77 eV with the supercell's settings. Unless it is said below, a deep level stays put while those edges move, so its depth changes by that edge's shift.", "The defect's levels aren't settled, since at a charge of −4 a run didn't finish or didn't settle.", "The study goes on without counting those runs of the defect, so none of the numbers below is settled. As the Fermi level rises through the gap, the defect's charge goes from +2 to +1, then 0, then −1, then −2, then −3. (+2/+1) lies 0.59 eV above the valence-band top and 5.29 eV below the conduction-band bottom. (+1/0) lies 2.23 eV above the valence-band top and 3.65 eV below the conduction-band bottom. (0/−1) lies 3.14 eV above the valence-band top and 2.74 eV below the conduction-band bottom. (−1/−2) lies 4.10 eV above the valence-band top and 1.77 eV below the conduction-band bottom. (−2/−3) lies 4.68 eV above the valence-band top and 1.20 eV below the conduction-band bottom.", "At a charge of −3, with three unpaired electrons and 65% of the atoms' spin on one Ni, it has 4 O at 1.83 to 1.96 Å, where Mo had 4 O at 1.75 to 1.78 Å, and lies 0.4 Å off the site, and 2 Na atoms have moved 0.9 to 1.1 Å towards the defect's site. At a charge of −2, with four unpaired electrons and 54% of the atoms' spin on one Ni, it has 4 O at 1.79 to 1.84 Å, where Mo had 4 O at 1.75 to 1.78 Å, and lies 0.4 Å off the site, and 2 Na atoms have moved 0.8 to 1.0 Å towards the defect's site. At a charge of −1, with one unpaired electron and 56% of the atoms' spin on one Ni, it has 4 O at 1.72 Å, where Mo had 4 O at 1.75 to 1.78 Å, and 3 Na atoms have moved 0.6 to 0.8 Å towards the defect's site. At a charge of 0, with two unpaired electrons and 54% of the atoms' spin on one Ni, it has 4 O at 1.69 to 1.85 Å, where Mo had 4 O at 1.75 to 1.78 Å, and lies 0.5 Å off the site, and one O atom has moved 2.2 Å off its site, and two O have formed a bond of 1.42 Å. At a charge of +1, with three unpaired electrons and 98% of the atoms' spin on one Ni and four O, it has 4 O at 1.67 to 1.94 Å, where Mo had 4 O at 1.75 to 1.78 Å (of which 1 O is now 2.82 Å away), and lies 1.0 Å off the site, and 2 O atoms have moved 2.0 to 2.2 Å off their sites, and two O have formed a bond of 1.33 Å.", "Formation energy, not settled: 3.35 eV with the Fermi level in mid-gap (0.53 eV at the valence-band top and −2.37 eV at the conduction-band bottom), under the conditions of growth that favour the defect most, with chemical potentials, counted from the elements at 0 K, of −1.50 eV for Ni and −7.44 eV for Mo, in equilibrium with O₂ gas at 1000 K and 1 bar, solid Na₂MoO₄ from the Materials Project, solid Na₄MoO₅ and solid NaNiO₂ from the Materials Project. Where the energy is below zero, the defect would form until it had moved the Fermi level. These energies put the crystal 6 meV per atom above its competing phases of other formulas, which is within the functional's error, so it is taken as level with them, which narrows the chemical potentials' range or fixes them.", "At a charge of −1 the defect can capture a hole from the valence-band top, which frees 3.14 eV. Its luminescence isn't settled, since its levels aren't, so these numbers are only for information. The atoms then rearrange, by 14.8 amu^½ Å in mass-weighted distance, and give 1.78 eV to phonons, so the emission peaks at 1.35 eV. Of that relaxation, 0.37 eV is the correction for the cell's size, mostly for the ions' polarisation beyond it. The motion and its forces are only those within the cell. An atom moves by 1.5 Å or more, so that distance is too long if a like site lies nearer. By the forces that set off that motion, the phonons' mean energy is 25 meV, and so the Huang–Rhys factor is 70. That makes the band 0.50 eV wide at half its height in the cold, and 0.74 eV at 300 K. The two states' parabolas cross 0.26 eV up, which is the classical barrier to capture without light. Any error in HSE06's gap passes into these energies.", "At a charge of −2 and −4 at least one starting structure didn't settle, or rearranged the whole cell, and is left out. It didn't settle on every site, so a lower one may have been missed. Where Ni has a partly filled d or f shell, its levels are less sure, since r²SCAN misplaces such a shell. The spin isn't settled, since with no unpaired electrons the charge of −2 lies only about 0.09 eV higher than with four.", "The remaining notes are on the crystal's structure and ground state.", "The crystal's relaxation moved far from the starting structure."]}, "run_times": {"this_property": ["Our DFT code, r²SCAN single point (28 atoms, 24 k-points): 16 s on 16 vCPUs (Intel Xeon).", "Our DFT code, HSE06 single point with band energies (28 atoms, 12 k-points, bands at 3 k-points): 3.5 min on 16 vCPUs (Intel Xeon).", "Our DFT code, r²SCAN single point with band energies (28 atoms, 50 k-points, bands at 4 k-points): 12 s on 16 vCPUs (AMD EPYC).", "Our DFT code, r²SCAN DFPT Γ-point phonons, permittivity and Born charges with their ground state (28 atoms, 24 k-points, further k-points of its own for the field's response): 89 s on 16 vCPUs (AMD EPYC).", "pydefect, finite-size charge corrections, 41 runs: 2 to 4 s each on 4 vCPUs, summing to 1.7 min.", "Its runs, timed or not, include those on the perfect crystal, and any on an element, but not those behind its hull of competing phases."]}}